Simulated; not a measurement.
{"formula": "Ca3Cu2Zn2As4", "space_group": "P-3m1", "property": "doping limits", "method": {"name": "r²SCAN supercells of the charged native defects, at one k-point, corrected for their size, and set against HSE06's band edges", "program": "VASP 6.6.1, with our DFT code for the band edges and the permittivity, and pydefect 0.10.1 for the correction", "known_error": "Where two crystals' limits differed by 0.75 eV or more, the one with the lower value had reached the higher measured carrier density in 26 of 26 p-type pairs, mostly against three oxides, and 36 of 47 n-type ones, and in wide gaps the limits can be too hopeful by 0.7 eV or more."}, "notes": ["A limit is the Fermi level at which the first of these native defects costs nothing, and says nothing of whether a dopant dissolves or is shallow."], "caution": "The crystal's structure or ground state is in some doubt; see the notes after the results.", "values": {"host_band_gap_eV": 0.67, "p_type_limit_above_valence_band_eV": -0.9, "n_type_limit_below_conduction_band_eV": 0.54, "growth_for_these_limits": "the best for each doping"}, "structure": {"cell": {"a": 4.155, "c": 14.911}, "sites": [["Ca", "1a", 0, 0, 0], ["Ca", "2c", 0, 0, 0.2661], ["Cu", "2d", "1/3", "2/3", 0.1347], ["Zn", "2d", "1/3", "2/3", 0.5616], ["As", "2d", "1/3", "2/3", 0.3876], ["As", "2d", "1/3", "2/3", 0.8669]], "relaxed_in": "r²SCAN", "starting_structure": "a calculated one from the Open Quantum Materials Database"}, "ground_state": {"method": "r²SCAN", "program": "our DFT code", "energy_above_hull_meV_per_atom": 0, "magnetic_order": "none"}, "notes_on_the_results": {"notes": ["The limits are from vacancies of Ca, Cu, Zn and As; interstitial Ca, Cu, Zn and As; the antisites As on Ca, As on Cu, As on Zn, Ca on As, Ca on Cu, Cu on As, Zn on As, Zn on Cu, Cu on Ca and Cu on Zn. Net charges are in brackets, with any spin. With its electrons paired, each is taken at its usual charges, or, if it has none, at growing charges of both signs, up to one that is too great for it, and beyond 4 only as far as its ions' full charges lead. Unpaired electrons are tried where one of those states has a level for them. A listed state needn't be the defect's stable one anywhere in the gap, and at a high charge may include carriers that the host traps beside it. The supercell has 77 atoms, and its images lie 11.0 Å apart. There, at one mean-value k-point, away from Γ, VASP relaxed 148 defect structures with PBEsol, and then, with r²SCAN, each defect's best at each charge that it held. A relaxation stops, often at its first step in the second functional, once it is predicted to gain under 4 meV more in the first or 8 meV in the second, and that gain is counted. One that runs out of steps may have up to 50 meV left. The size correction (after Kumagai and Oba) uses a static permittivity of 17 to 21 by axis, from our DFT code's perturbation theory with r²SCAN. That functional gives this crystal a direct gap of only 0.21 eV, so the permittivity is a rough one, from a coarse k-mesh that avoids the points of high symmetry.", "Aligned by the mean electrostatic potential, HSE06's valence-band top lies 0.24 eV below r²SCAN's, and its conduction-band bottom 0.21 eV above r²SCAN's, whose gap is 0.21 eV with the supercell's settings. The chemical potentials are bounded by the crystal's competing phases, calculated in our DFT code with r²SCAN at 0 K. Any lower form of its own formula is ignored.", "p-type limit: −0.90 eV, counted from the valence-band top into the gap, and so inside the band. Only with the Fermi level there would Zn on Cu (+) cost nothing. This is in the growth that favours p-type doping most, with chemical potentials, counted from the elements at 0 K, of −2.75 eV for Ca, −0.02 eV for Cu, −0.58 eV for Zn and −0.07 eV for As, in equilibrium with solid CaCuAs from the Materials Project, solid Ca₂Cu₃As₄ from our own calculations and solid CaCu₄As₂ (structure by analogy). The limit depends on how stable solid Ca₂Cu₃As₄ and solid CaCu₄As₂ really are, for which only a predicted structure was used.", "In that growth, with the Fermi level at the valence-band top, the formation energies, in the order in which the donors would pin it, are 0.90 eV for Zn on Cu (+), 2.36 eV for As on Cu (2+), 3.25 eV for interstitial Zn (2+), 3.37 eV for interstitial Ca (2+), 1.71 eV for As on Cu (+, spin 1/2), 1.72 eV for interstitial Cu (+), 5.40 eV for interstitial As (3+), 3.86 eV for Cu on As (2+), 2.09 eV for As on Zn (+), 7.69 eV for Ca on As (3+), 2.90 eV for the As vacancy (+), 3.18 eV for As on Ca (+), 3.36 eV for Cu on As (+, spin 1/2), 6.94 eV for Ca on As (2+, spin 1/2), 3.68 eV for interstitial Zn (+, spin 1/2), 3.74 eV for Zn on As (+), 3.77 eV for Ca on Cu (+), 3.78 eV for interstitial Ca (+, spin 1/2), 3.85 eV for interstitial As (+) and 6.42 eV for Ca on As (+). Where a defect costs more at a greater charge, by these energies it never takes that charge with the Fermi level in the gap. Zn on Cu (+) has 3 As at 2.43 Å, where Cu had 3 As at 2.40 Å.", "n-type limit: 0.54 eV, counted from the conduction-band bottom into the gap. With the Fermi level there, the Cu vacancy (−) and Cu on Zn (−) cost nothing. This is in the growth that favours n-type doping most, with chemical potentials, counted from the elements at 0 K, of −1.99 eV for Ca, −0.03 eV for Cu, −0.21 eV for Zn and −0.82 eV for As, in equilibrium with solid Ca₂CuZn₂As₃ (structure by analogy) and solid Cu₃Zn (structure by analogy). The limit depends on how stable solid Cu₃Zn really is, for which only a predicted structure was used.", "In that growth, with the Fermi level at the conduction-band bottom, the formation energies, in the order in which the acceptors would pin it, are −0.54 eV for the Cu vacancy (−), −0.54 eV for Cu on Zn (−), −0.67 eV for the Zn vacancy (2−), −0.13 eV for the Ca vacancy (2−), 1.11 eV for the As vacancy (3−), 1.20 eV for Zn on As (3−), 1.75 eV for Cu on As (4−), 1.51 eV for As on Ca (3−), 1.53 eV for Cu on As (3−, spin 1/2), 1.36 eV for Zn on As (2−, spin 1/2), 1.50 eV for the As vacancy (2−, spin 1/2), 3.04 eV for As on Ca (4−, spin 1/2), 1.54 eV for Cu on As (2−), 4.17 eV for As on Ca (5−), 1.81 eV for As on Ca (2−, spin 1/2), 0.98 eV for Cu on Ca (−), 3.66 eV for interstitial As (3−), 1.78 eV for Zn on As (−), 3.70 eV for interstitial As (2−, spin 1/2), 1.89 eV for Cu on As (−, spin 1/2), 2.09 eV for the As vacancy (−), 6.40 eV for Ca on As (3−), 4.47 eV for Ca on As (2−, spin 1/2), 2.43 eV for As on Ca (−), 2.78 eV for interstitial As (−) and 4.60 eV for Ca on As (−). Where a defect costs more at a greater charge, by these energies it never takes that charge with the Fermi level in the gap. For a lower form of Ca on As (−) and a lower form of Ca on As (3−) there is only a rough estimate from PBEsol, by which each would pin the Fermi level later. Around the Cu vacancy (−), its 3 nearest As (at first 2.40 Å away) move by under 0.05 Å on average.", "The As vacancy (3+), the As vacancy (2+), interstitial As (2+), As on Ca (3+), As on Ca (2+), As on Cu (4+), As on Cu (3+), As on Zn (3+), As on Zn (2+), Ca on As (5+), Ca on As (4+), Cu on As (4+), Cu on As (3+), Zn on As (3+) and Zn on As (2+) are left out, since each doesn't hold that charge here, and takes electrons from the valence band or from distant atoms. Whether a defect holds a charge was tested only in PBEsol or r²SCAN, so a state that is left out might be held with the Fermi level between r²SCAN's band edge and HSE06's. The p-type limit lies beyond r²SCAN's own band edge, so such a state could pin the Fermi level sooner. A hole or an electron in a wide orbital that is made of a band's own states is taken to move with that band's edge from r²SCAN to HSE06. The formation energies above include that change, which is 0.21 eV for interstitial Ca (+, spin 1/2), 0.21 eV for interstitial Zn (+, spin 1/2), 0.98 eV for As on Ca (+), 0.49 eV for Ca on As (3+), 0.24 eV for Ca on As (2+, spin 1/2), 0.86 eV for As on Ca (5−), 0.21 eV for As on Ca (4−, spin 1/2) and 0.43 eV for Ca on As (3−). Far inside a band, a charge state that wasn't calculated can form first. So may one that the defect doesn't hold at the band's edge. Such a limit can therefore be too hopeful, by up to about 1 eV.", "The remaining notes are on the crystal's structure and ground state.", "In r²SCAN, a gap as narrow as this crystal's is often half the real one, or less."]}, "run_times": {"this_property": ["Our DFT code, r²SCAN single point (11 atoms, 72 k-points): 8 s on 4 vCPUs (AMD EPYC).", "Our DFT code, HSE06 single point with band energies, 3 runs (11 atoms, 98 k-points): from 69 s (bands at 1 k-point) to 2.2 min (bands at 4 k-points) on 16 vCPUs (AMD EPYC), summing to 4.7 min.", "Our DFT code, r²SCAN single point with band energies (11 atoms, 98 k-points, bands at 4 k-points): 7 s on 4 vCPUs (AMD EPYC).", "Our DFT code, r²SCAN DFPT permittivity and Born charges with their ground state (11 atoms, 54 k-points): 3.0 min on 16 vCPUs (AMD EPYC).", "Our DFT code, r²SCAN DFPT Γ-point phonons with their ground state (11 atoms, 54 k-points): 8.1 min on 16 vCPUs (AMD EPYC).", "pydefect, finite-size charge corrections, 197 runs: 2 to 4 s each on 4 vCPUs, summing to 8.0 min.", "Its runs, timed or not, include those on the perfect crystal, and any on an element, but not those behind its hull of competing phases."]}}